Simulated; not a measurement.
{"formula": "Ca2Ga2GeO7", "space_group": "P2_1", "property": "dielectric response", "method": {"name": "r²SCAN perturbation theory, at 0 K", "program": "dft", "known_error": "In our tests against measurements, in r²SCAN, electronic permittivities of main-group and closed-shell compounds were typically 4% too high (65 crystals), and static ones under 20 were 4% off (85, mostly measured at room temperature)."}, "notes": ["The indices and the reflectance, at normal incidence, hold well below the gap and above the vibrations, and the polarisability is by Clausius and Mossotti's relation. A single permittivity is a mean over directions, and the single index and the reflectance follow from the mean electronic permittivity. The principal indices are listed lowest first, and the birefringence is their spread.", "Tensors have x along a and y in the plane of a and b, and a Born tensor is that of the atom at its site's listed position, with a row for each direction of the field. An element's sites are numbered in the structure's order.", "The listed frequencies are harmonic, at Γ and transverse, with each degenerate set given once. Stability away from Γ wasn't calculated.", "The static permittivity is for a cell that keeps its shape, so it leaves out any part from a piezoelectric strain.", "The remaining notes are on the crystal's structure and ground state.", "The gap in r²SCAN is typically 20 to 30% too narrow, by our tests."], "structure": {"cell": {"a": 5.183, "b": 7.878, "c": 7.905, "beta": 91.38}, "sites": [["Ca", "2a", 0.004, 0, 0.3942], ["Ca", "2a", 0.0259, 0.317, 0.0704], ["Ga", "2a", 0.4695, 0.5233, 0.8966], ["Ga", "2a", 0.497, 0.6673, 0.2558], ["Ge", "2a", 0.4519, 0.812, 0.6072], ["O", "2a", 0.1869, 0.024, 0.1109], ["O", "2a", 0.2168, 0.3074, 0.3912], ["O", "2a", 0.2901, 0.3332, 0.8206], ["O", "2a", 0.2979, 0.5661, 0.0931], ["O", "2a", 0.2815, 0.7479, 0.4204], ["O", "2a", 0.2994, 0.0097, 0.6331], ["O", "2a", 0.3025, 0.6859, 0.7609]], "relaxed_in": "r²SCAN", "starting_structure": "a calculated one from the Materials Project"}, "values": {"static_permittivity": 14.1, "electronic_permittivity": 3.15, "ionic_permittivity": 11.0, "refractive_index": 1.77, "principal_refractive_indices": [1.768, 1.777, 1.779], "birefringence": 0.012, "reflectance_below_the_gap": 0.078, "electronic_polarisability_Å3_per_formula_unit": 16.1, "static_permittivity_tensor": [[7.79, 0, 0.87], [0, 13.8, 0], [0.87, 0, 20.7]], "electronic_permittivity_tensor": [[3.12, 0, 0], [0, 3.16, 0], [0, 0, 3.17]], "born_charges_e": [{"site": "Ca1", "mean": 2.47, "tensor": [[2.62, 0.05, 0.05], [-0.06, 2.33, -0.18], [0.12, -0.16, 2.45]]}, {"site": "Ca2", "mean": 2.46, "tensor": [[2.54, 0.07, 0.04], [0.1, 2.49, -0.28], [-0.06, -0.31, 2.35]]}, {"site": "Ga1", "mean": 2.51, "tensor": [[2.43, 0.01, -0.01], [-0.01, 2.54, 0.08], [-0.02, -0.01, 2.56]]}, {"site": "Ga2", "mean": 2.68, "tensor": [[2.02, 0.05, -0.03], [-0.01, 2.99, -0.09], [-0.04, 0.07, 3.02]]}, {"site": "Ge", "mean": 2.97, "tensor": [[2.74, 0.03, -0.03], [0, 3.09, -0.03], [0.02, 0.06, 3.08]]}, {"site": "O1", "mean": -1.89, "tensor": [[-2.14, -0.02, 0.03], [-0.02, -1.8, -0.06], [0.03, -0.06, -1.74]]}, {"site": "O2", "mean": -1.72, "tensor": [[-2.02, -0.04, 0.01], [-0.05, -1.55, -0.08], [0, -0.09, -1.59]]}, {"site": "O3", "mean": -1.91, "tensor": [[-1.7, 0.13, 0.11], [0.08, -2.24, -0.29], [0.12, -0.22, -1.78]]}, {"site": "O4", "mean": -1.89, "tensor": [[-1.6, -0.19, -0.1], [-0.18, -1.78, -0.25], [-0.04, -0.31, -2.28]]}, {"site": "O5", "mean": -1.85, "tensor": [[-1.58, 0.14, 0.08], [0.15, -1.67, -0.3], [-0.01, -0.31, -2.32]]}, {"site": "O6", "mean": -1.85, "tensor": [[-1.51, -0.04, -0.26], [0.02, -2.36, -0.31], [-0.26, -0.28, -1.66]]}, {"site": "O7", "mean": -1.97, "tensor": [[-1.79, -0.03, 0.1], [-0.05, -2.03, 0.59], [0.13, 0.58, -2.09]]}], "infrared_active_frequencies_cm-1": [28, 67, 74, 81, 108, 110, 123, 138, 139, 140, 147, 150, 155, 163, 165, 167, 175, 178, 186, 197, 209, 213, 215, 220, 222, 232, 234, 237, 244, 245, 246, 249, 258, 259, 283, 284, 296, 310, 316, 317, 319, 347, 402, 404, 420, 498, 507, 520, 522, 540, 542, 543, 552, 585, 590, 676, 679, 693, 693, 714, 718, 730, 776, 776, 789, 799, 809, 839, 840], "permittivity_that_each_adds": [2.76, 0.05, 0.26, 0.32, 0.43, 0.43, 0.91, 0.55, 0.0, 0.03, 0.17, 0.22, 0.01, 0.19, 0.01, 0.01, 0.0, 0.01, 0.01, 0.18, 0.06, 0.19, 0.09, 0.09, 0.13, 0.34, 0.01, 0.06, 0.45, 0.03, 0.38, 0.05, 0.13, 0.08, 0.36, 0.47, 0.22, 0.1, 0.13, 0.08, 0.01, 0.02, 0.0, 0.02, 0.02, 0.02, 0.04, 0.02, 0.01, 0.0, 0.01, 0.08, 0.04, 0.0, 0.11, 0.13, 0.12, 0.06, 0.0, 0.0, 0.08, 0.05, 0.0, 0.06, 0.01, 0.0, 0.01, 0.01, 0.0], "other_optical_frequencies_cm-1": [], "highest_polar_longitudinal_frequency_cm-1": 849}, "ground_state": {"method": "r²SCAN", "program": "dft", "energy_above_hull_meV_per_atom": 23, "magnetic_order": "none"}, "notes_on_the_results": {"notes": ["Of the 11.0 that the ions add to the mean permittivity, 2.76 comes from the vibration at 28 cm⁻¹ (kinetic energy 53% O and 42% Ca) and 0.91 from that at 123 cm⁻¹ (66% Ca and 16% O). The polar vibrations' mean frequency, weighted by what each adds and taken over inverse squares, is 53 cm⁻¹.", "The lowest optical vibration's kinetic energy is 53% O and 42% Ca, and the highest one's 92% O."]}, "run_times": {"this_property": ["r²SCAN DFPT Γ-point phonons, permittivity and Born charges with their ground state (24 atoms, 36 k-points, further k-points of its own for the field's response): 7 s on one H100 GPU."]}}